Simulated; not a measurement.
{"formula": "KYHP3O10", "space_group": "P-1", "property": "band gap under pressure", "method": {"name": "r²SCAN, from cells of slightly less and more volume with the shape and atoms relaxed, at 0 K", "program": "dft", "known_error": "In our tests of r²SCAN on nine mostly stiff crystals without moments, the gap's dE/d ln V was on average 1.0 eV from the measured one and its dE/dP 7 meV per GPa, though a soft crystal's error per GPa can be many times that."}, "notes": ["The remaining notes are on the crystal's structure and ground state.", "The gap in r²SCAN is typically 20 to 30% too narrow, by our tests."], "structure": {"cell": {"a": 6.868, "b": 7.643, "c": 8.529, "alpha": 73.44, "beta": 73.69, "gamma": 82.37}, "sites": [["K", "2i", 0.2047, 0.2155, 0.0402], ["Y", "2i", 0.2244, 0.1279, 0.5112], ["H", "2i", 0.3152, 0.7031, 0.0763], ["P", "2i", 0.1471, 0.536, 0.6357], ["P", "2i", 0.3306, 0.7302, 0.8111], ["P", "2i", 0.3317, 0.8104, 0.3411], ["O", "2i", 0.0441, 0.3462, 0.3405], ["O", "2i", 0.1338, 0.9303, 0.3734], ["O", "2i", 0.1352, 0.334, 0.6718], ["O", "2i", 0.1942, 0.8939, 0.7557], ["O", "2i", 0.2581, 0.6456, 0.0061], ["O", "2i", 0.2825, 0.5609, 0.7514], ["O", "2i", 0.282, 0.6013, 0.4463], ["O", "2i", 0.4175, 0.8066, 0.1606], ["O", "2i", 0.4451, 0.2471, 0.2476], ["O", "2i", 0.469, 0.87, 0.4266]], "relaxed_in": "r²SCAN", "starting_structure": "a calculated one from the Materials Cloud three-dimensional crystals database, as copied in the data set Massive Atomic Diversity"}, "values": {"gap_slope_with_pressure_meV_per_GPa": 90.1, "gap_slope_with_log_volume_eV": -3.77, "least_direct_gap_slope_with_log_volume_eV": -4.34, "hydrostatic_bulk_modulus_GPa": 41.9}, "ground_state": {"method": "r²SCAN", "program": "dft", "energy_above_hull_meV_per_atom": 0, "band_gap_eV": 6.36, "magnetic_order": "none"}, "notes_on_the_results": {"notes": ["With 2% less and more volume (steps of 0.02 in ln V), and the shape and atoms relaxed, the pressure changes by +0.89 and −0.79 GPa, which is a bulk modulus of 41.9 GPa. Each 1% of volume changes a by 0.19%, b by 0.41% and c by 0.30%, and the angles too.", "The r²SCAN gap changes by +73 meV when squeezed and by −78 meV when stretched, so dE/d ln V is −3.77 eV and dE/dP is 90.1 meV per GPa.", "The least direct gap changes by +85 meV when squeezed and by −89 meV when stretched, so its dE/d ln V is −4.34 eV and its dE/dP is 103.7 meV per GPa."]}, "run_times": {"this_property": ["r²SCAN relaxation in a fixed cell, 11 runs (32 atoms, 100 k-points): from 29 s (5 steps) to 82 s (8 steps) on 16 vCPUs (AMD EPYC), summing to 10 min.", "r²SCAN single point with band energies, 3 runs (32 atoms): from 10 s (24 k-points, bands at 48 k-points) to 22 s (24 k-points, bands at 79 k-points) on 16 vCPUs (AMD EPYC), summing to 50 s.", "Together these used 2.9 vCPU-hours."]}}